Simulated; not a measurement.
{"formula": "Ag5SiO4", "space_group": "Pnnm", "property": "orbital make-up of the electronic states", "method": {"name": "r²SCAN, with Löwdin's projections of the states", "program": "our DFT code", "known_error": "In our tests on 61 crystals, our DFT code and VASP agreed within 0.05 eV on a centre and 1 point on a share nine times in ten, but another choice of orbitals often changes a share by 10 to 60% of itself, and typically moves a centre by 0.1 eV, or by 0.3 for an early metal's d and 0.7 for a metal's p."}, "notes": ["Our DFT code projects the states on free atoms' orbitals, made orthogonal by Löwdin's method, and our own script averages over energy, so counts and shares are approximate.", "A shell's centre is the mean energy of the middle 80% of its filled states, over all its element's atoms, and its marks are the means around their 10% and 90% points. Its count includes its share of the bonds, so a formally empty shell has one too.", "What a shell has below the lowest energy that is counted, as in the 2s bands of N, O and F, is left out, so its count can be short.", "Energies are from the valence-band top, and states are counted down to −12 eV. A shell may have gaps between its marks, so its centre is a mean and needn't be a level. Weight in a distant band can pull a mark far out, and the centre too.", "The shares of the highest filled and the lowest empty state are means over any states that are degenerate with them. Those within 0.3 eV can differ, since a flatter band nearby can outweigh that state.", "The remaining notes are on the crystal's structure and ground state.", "r²SCAN puts Cu's and Ag's filled d levels too high, so such a compound's gap is typically 0.8 to 1.5 eV too narrow, and can close."], "caution": "Some of these results are doubtful; see the notes after them.", "values": {"filled_shells": {"Ag 4d": {"electrons_per_atom": 9.9, "centre_eV": -2.79, "lower_mark_eV": -4.4, "upper_mark_eV": -1.2}, "Si 3p": {"electrons_per_atom": 0.9, "centre_eV": -5.0, "lower_mark_eV": -5.9, "upper_mark_eV": -1.7}, "O 2p": {"electrons_per_atom": 5.1, "centre_eV": -3.58, "lower_mark_eV": -6.1, "upper_mark_eV": -0.7}}, "shares_within_0.3_eV_of_the_valence_band_top_percent": {"O 2p": 47, "Ag 4d": 44, "the rest": 8}, "shares_within_0.3_eV_of_the_conduction_band_bottom_percent": {"O 2p": 18, "Ag 4d": 14, "the rest": 67}, "shares_of_the_highest_filled_state_percent": {"O 2p": 51, "Ag 4d": 48, "the rest": 1}, "shares_of_the_lowest_empty_state_percent": {"O 2p": 20, "Ag 4d": 17, "the rest": 63}}, "structure": {"cell": {"a": 8.962, "b": 10.036, "c": 6.3}, "sites": [["Ag", "4g", 0.2068, 0.09, 0], ["Ag", "8h", 0.0658, 0.879, 0.2207], ["Ag", "8h", 0.1085, 0.3788, 0.264], ["Si", "4g", 0.2383, 0.6193, 0], ["O", "4g", 0.2638, 0.4562, 0], ["O", "4g", 0.3995, 0.6983, 0], ["O", "8h", 0.1465, 0.6581, 0.2168]], "relaxed_in": "r²SCAN", "starting_structure": "a calculated one from the Materials Project"}, "ground_state": {"method": "r²SCAN", "program": "our DFT code", "energy_above_hull_meV_per_atom": 8, "magnetic_order": "none"}, "notes_on_the_results": {"notes": ["The rest of the states lies in shells that aren't named, such as most elements' outer s, or in no orbital, as between the atoms. At the conduction-band bottom it is so large that the named shells are a poor description. Most metals' empty p shells aren't projected on, so their neighbours' counts and shares take in part of that weight."]}, "run_times": {"this_property": ["Our DFT code, r²SCAN single point with density of states (40 atoms, 60 k-points, 378-point k-mesh for the density of states): 1.9 min on 16 vCPUs (AMD EPYC)."]}}